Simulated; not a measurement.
{"formula": "Ca3Ni7In2", "space_group": "R-3m", "property": "relaxed structure and formation energy", "method": {"name": "r²SCAN", "program": "dft", "known_error": "On alloys and other crystals with few anions or none in our tests, it missed measured formation enthalpies by 0.05 eV per atom and volumes by 1.5% on average. Its competing phases and elements may have used any of our builds. Put on one zero, their energies agreed within 0.13 meV per atom in nine of ten, but about one magnetic run in fifty ended in another state."}, "notes": ["A learned potential took the relaxation's first steps, and DFT finished it. No distortion of lower symmetry was looked for, except any that an order of spins or orbitals brings, so the crystal may be unstable against one.", "The hull is built from a list of measured and predicted phases of these elements, in the same method. Most of those were relaxed by a learned potential and then loosely by DFT, which in a few left the potential's cell as it was.", "In our tests the cohesive energies of 22 transition metals missed by 0.4 eV per atom on average, and a compound carries its elements' errors in proportion.", "The states at the Fermi level are averaged over about 0.1 eV.", "A label such as Ca1 counts that element's sites, in the structure's order.", "The formation energy is relative to fcc Ca, ferromagnetic fcc Ni and tetragonal In.", "Our list of phases has no other structure of this formula, so none was compared."], "values": {"formation_energy_eV_per_atom": -0.137, "energy_above_hull_meV_per_atom": 98, "cohesive_energy_eV_per_atom": 3.77, "band_gap_eV": 0.0, "states_at_fermi_level_per_eV_per_atom": 0.77, "unenhanced_sommerfeld_coefficient_mJ_per_K2_per_mol_of_atoms": 1.81, "density_g_per_cm3": 6.45, "volume_Å3_per_atom": 16.33, "magnetic_order": "none", "dimensions_of_bonding": 3, "is_polar": false, "nearest_neighbours_Å": {"Ni–Ni": 2.43, "Ni–In": 2.59, "Ca–Ni": 2.95, "Ca–In": 3.06}, "neighbours": {"Ca1": "6 In at 3.06 Å, 12 Ni at 3.38 Å and 2 Ca at 3.40 Å", "Ca2": "12 Ni (6 at 2.95, 3 at 3.01 and 3 at 3.12 Å) and 4 Ca (3 at 3.31 and 1 at 3.40 Å)", "Ni1": "6 Ni at 2.43 Å and 6 Ca at 3.12 Å [icosahedron]", "Ni2": "5 Ni (1 at 2.43, 2 at 2.55 and 2 at 2.75 Å), 2 In at 2.59 and 2.62 Å and 5 Ca (2 at 2.95, 1 at 3.01 and 2 at 3.38 Å) [icosahedron]", "In": "6 Ni (3 at 2.59 and 3 at 2.62 Å), 3 Ca at 3.06 Å and 3 In at 3.06 Å"}, "lowest_mixture_of_other_formulas": [{"formula": "Ca2Ni7", "space_group": "R-3m", "share_of_atoms": 0.375, "formation_energy_eV_per_atom": -0.105, "structure_is_from": "the Materials Project"}, {"formula": "CaIn", "space_group": "I4/mmm", "share_of_atoms": 0.333, "formation_energy_eV_per_atom": -0.586, "structure_is_from": "the Materials Project"}, {"formula": "Ni", "share_of_atoms": 0.292}], "energy_above_that_mixture_meV_per_atom": 98}, "structure": {"cell": {"a": 5.294, "c": 24.213}, "sites": [["Ca", "3a", 0, 0, 0], ["Ca", "6c", 0, 0, 0.1406], ["Ni", "3b", 0, 0, 0.5], ["Ni", "18h", 0.1604, 0.8396, 0.4202], ["In", "6c", 0, 0, 0.3308]], "relaxed_in": "r²SCAN", "before_relaxation": {"source": "a calculated one from the Alexandria database", "space_group": "R-3m", "cell": {"a": 5.344, "c": 24.519}, "sites": [["Ca", "3a", 0, 0, 0], ["Ca", "6c", 0, 0, 0.1404], ["Ni", "3b", 0, 0, 0.5], ["Ni", "18h", 0.1618, 0.8382, 0.4202], ["In", "6c", 0, 0, 0.3313]]}}, "notes_on_the_results": {"notes": ["No lower state came from starting with parallel or opposed spins. The first, coarse run had moments, which died in the relaxation."]}, "run_times": {"relaxation_and_ground_state": ["The learned potential PET-OMat, first guess at the structure, which DFT may not use (12 atoms): 8 s on 4 vCPUs (Intel Xeon).", "r²SCAN single point, 7 runs (12 atoms): from 8 s (200 k-points, light settings) to 50 s (196 k-points, spin-polarised, light settings) on 4 vCPUs, summing to 2.8 min.", "r²SCAN single point, 3 runs (24 atoms, spin-polarised, light settings): from 21 s to 51 s (both of those: 100 k-points) on 16 vCPUs, summing to 1.8 min.", "r²SCAN relaxation, 2 runs (12 atoms, 196 k-points, spin-polarised): 13 s (4 steps) and 42 s (5 steps) on 16 vCPUs.", "r²SCAN single point with band energies (12 atoms, 256 k-points, bands at 150 k-points): 11 s on 16 vCPUs (AMD EPYC).", "Together these used 58 vCPU-minutes."]}}